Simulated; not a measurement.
{"formula": "HgBiSb", "space_group": "P2_1/m", "property": "orbital make-up of the electronic states", "method": {"name": "r²SCAN+rVV10, with Löwdin's projections of the states", "program": "our DFT code", "known_error": "In our tests on 61 crystals, our DFT code and VASP agreed within 0.05 eV on a centre and 1 point on a share nine times in ten, but another choice of orbitals often changes a share by 10 to 60% of itself, and typically moves a centre by 0.1 eV, or by 0.3 for an early metal's d and 0.7 for a metal's p."}, "notes": ["Our DFT code projects the states on free atoms' orbitals, made orthogonal by Löwdin's method, and our own script averages over energy, so counts and shares are approximate.", "A shell's centre is the mean energy of the middle 80% of its filled states, over all its element's atoms, and its marks are the means around their 10% and 90% points. Its count includes its share of the bonds, so a formally empty shell has one too.", "Energies are from the Fermi level, and states are counted down to −17 eV. A shell may have gaps between its marks, so its centre is a mean and needn't be a level. Weight in a distant band can pull a mark far out, and the centre too.", "Densities of states are of both spins, and are converged to about 5%, except beside narrow peaks and in dips. Those at the Fermi level are averaged over about 0.1 eV, so beside a steep edge they take in its tail.", "The rest of the states lies in shells that aren't named, such as most elements' outer s, or in no orbital, as between the atoms. Most metals' empty p shells aren't projected on, so their neighbours' counts and shares take in part of that weight.", "These states are calculated without spin–orbit coupling, which would split Bi 6p, Hg 5d and Sb 5p."], "values": {"filled_shells": {"Hg 5d": {"electrons_per_atom": 10.0, "centre_eV": -6.86, "lower_mark_eV": -7.0, "upper_mark_eV": -6.7}, "Bi 6s": {"electrons_per_atom": 1.9, "centre_eV": -11.19, "lower_mark_eV": -13.1, "upper_mark_eV": -6.6}, "Bi 6p": {"electrons_per_atom": 3.2, "centre_eV": -3.01, "lower_mark_eV": -7.4, "upper_mark_eV": -1.3}, "Sb 5s": {"electrons_per_atom": 1.8, "centre_eV": -9.42, "lower_mark_eV": -12.0, "upper_mark_eV": -4.1}, "Sb 5p": {"electrons_per_atom": 3.3, "centre_eV": -3.33, "lower_mark_eV": -7.7, "upper_mark_eV": -1.3}}, "states_at_the_fermi_level_per_eV_per_atom": 0.19, "mean_states_per_eV_per_atom_in_ranges_from_the_fermi_level": {"−1.5 to 0 eV": 0.27, "−0.3 to 0 eV": 0.12, "0 to 0.3 eV": 0.35, "0 to 1.5 eV": 0.53}, "shares_at_the_fermi_level_percent": {"Bi 6p": 39, "Sb 5p": 36, "Sb 5s": 4, "Bi 6s": 3, "Hg 5d": 1, "the rest": 18}, "states_at_the_fermi_level_per_eV_per_atom_of_its_element": {"Hg 5d": 0.003, "Bi 6s": 0.015, "Bi 6p": 0.22, "Sb 5s": 0.024, "Sb 5p": 0.2}}, "structure": {"cell": {"a": 7.091, "b": 4.199, "c": 7.28, "beta": 110.83}, "sites": [["Hg", "2e", 0.0026, 0.25, 0.2771], ["Bi", "2e", 0.3626, 0.25, 0.0363], ["Sb", "2e", 0.6192, 0.25, 0.4587]], "relaxed_in": "r²SCAN+rVV10", "starting_structure": "a calculated one from the Alexandria database"}, "ground_state": {"method": "r²SCAN+rVV10", "program": "our DFT code", "energy_above_hull_meV_per_atom": 109, "magnetic_order": "none"}, "notes_on_the_results": {"notes": ["Within 1.5 eV of the Fermi level the density of states, per eV and atom and averaged over about 0.1 eV, is highest (0.85) at +1.45 eV. Within 1.5 eV of the Fermi level it is lowest (0.11) at −0.35 eV.", "The remaining notes are on the crystal's structure and ground state.", "Spin–orbit coupling takes the ground state's density of states at the Fermi level from 0.19 to 0.23 per eV per atom."]}, "run_times": {"this_property": ["Our DFT code, r²SCAN+rVV10 single point with density of states (6 atoms, 270 k-points, 1,600-point k-mesh for the density of states): 27 s on 16 vCPUs (AMD EPYC)."]}}